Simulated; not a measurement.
{"series": "A free film of polar orthorhombic (Pca2₁) Hf0.5Zr0.5O2 with (111) faces, 8 layers of cations thick, bare", "what_changes": "the strain", "about": "These values are gathered from the members' own records, and the series may have further members that aren't given here. A pair of members is compared in the methods that have both. The methods disagree on it if two put it in opposite orders, each by more than any stated margin, and it's otherwise too close to tell if one is within that margin. Signs are counted likewise. A percentage is null where the mean size is within the margin. Agreement between methods doesn't show that they're right.", "quantities": [{"quantity": "the film's energy over the compound's usual crystal, in meV per cation", "methods_and_checks": ["Single points, in VASP unless another code is named, on r²SCAN+rVV10 structures that the learned potential PET-MAD searched, at 0 K with static nuclei. One-shot HSE06 is HSE06's energy and levels on r²SCAN+rVV10's orbitals, without self-consistency. r²SCAN+rVV10's bare surface energies, as means over Wulff shapes, against 17 measured on oxides, nearly all by calorimetry on powders: 28% off on average (our mark is 25%), and 7 are too large in size; the changes between them are 79% off (mark 50%), and 37 of 49 go the right way. This missed our marks. The measurements disagree too: monoclinic ZrO2 has 3.45 J/m² by its heat of solution (Radha et al., 2009), and 1.93 by that of adsorbing water (Drazin and Castro, 2015). r²SCAN+rVV10's shifts of the outer atoms, against 18 from diffraction on TiO2, Al2O3, MgO and ZnO: 64% off on average (our mark is 40%), and 12 are too large in size; 16 of 18 have the right sign. This missed our marks. A search with twice the effort, from another seed, found a lower form, by over 0.02 J/m², in 0 of 40 bare films that keep their phase. The largest gain was 0.00 J/m², or 0% of their mean surface energy. The records give the forms so found, but a film with no such start may have missed as much."], "members": [{"member": "at its crystal's own lattice", "note": "Its faces have over 11 μC/cm² of uncancelled charge.", "r²SCAN+rVV10": 349.7, "r²SCAN": 320.2, "PBEsol": 310.0, "LDA": 341.5, "one-shot HSE06": 309.4}, {"member": "with its lattice free", "note": "Its faces have over 11 μC/cm² of uncancelled charge.", "r²SCAN+rVV10": 347.3, "r²SCAN": 319.7, "PBEsol": 306.9, "LDA": 332.5, "one-shot HSE06": 306.0}], "agreement": {"margin": 3.0, "all methods": {"on_each_member's_sign": {"agree": 2, "disagree": 0}, "on_each_pair's_order": {"agree": 0, "disagree": 0, "too_close_to_tell": 1}}, "r²SCAN against r²SCAN+rVV10": {"on_each_member's_sign": {"agree": 2, "disagree": 0}, "on_each_pair's_order": {"agree": 0, "disagree": 0, "too_close_to_tell": 1}, "mean_difference": -28.6, "mean_absolute_difference_as_percent_of_the_mean_size": 8.2, "mean_absolute_difference_in_changes_between_members_as_percent_of_their_mean_size": null}, "PBEsol against r²SCAN+rVV10": {"on_each_member's_sign": {"agree": 2, "disagree": 0}, "on_each_pair's_order": {"agree": 0, "disagree": 0, "too_close_to_tell": 1}, "mean_difference": -40.1, "mean_absolute_difference_as_percent_of_the_mean_size": 11.5, "mean_absolute_difference_in_changes_between_members_as_percent_of_their_mean_size": null}, "LDA against r²SCAN+rVV10": {"on_each_member's_sign": {"agree": 2, "disagree": 0}, "on_each_pair's_order": {"agree": 0, "disagree": 0, "too_close_to_tell": 1}, "mean_difference": -11.5, "mean_absolute_difference_as_percent_of_the_mean_size": 3.3, "mean_absolute_difference_in_changes_between_members_as_percent_of_their_mean_size": null}, "one-shot HSE06 against r²SCAN+rVV10": {"on_each_member's_sign": {"agree": 2, "disagree": 0}, "on_each_pair's_order": {"agree": 0, "disagree": 0, "too_close_to_tell": 1}, "mean_difference": -40.8, "mean_absolute_difference_as_percent_of_the_mean_size": 11.7, "mean_absolute_difference_in_changes_between_members_as_percent_of_their_mean_size": null}}}, {"quantity": "the film's gap, in eV", "methods_and_checks": ["Single points, in VASP unless another code is named, on r²SCAN+rVV10 structures that the learned potential PET-MAD searched, at 0 K with static nuclei. One-shot HSE06 is HSE06's energy and levels on r²SCAN+rVV10's orbitals, without self-consistency. The crystals' ionisation energies in HSE06, one-shot or self-consistent, against 9 from photoemission on oxides and GaN: 7% off on average (our mark is 10%), and 3 are too large in size; the changes between them are 71% off (mark 50%), and 24 of 27 go the right way. This missed our marks. A search with twice the effort, from another seed, found a lower form, by over 0.02 J/m², in 0 of 40 bare films that keep their phase. The largest gain was 0.00 J/m², or 0% of their mean surface energy. The records give the forms so found, but a film with no such start may have missed as much. One-shot gaps are wider than self-consistent ones by 10% in TiO2, 32% in CeO2, and within 5% of them in our other compounds that had both."], "members": [{"member": "at its crystal's own lattice", "note": "Its faces have over 11 μC/cm² of uncancelled charge.", "r²SCAN+rVV10": 1.6, "one-shot HSE06": 2.81}, {"member": "with its lattice free", "note": "Its faces have over 11 μC/cm² of uncancelled charge.", "r²SCAN+rVV10": 1.5, "one-shot HSE06": 2.71}], "agreement": {"margin": 0.05, "one-shot HSE06 against r²SCAN+rVV10": {"on_each_member's_sign": {"agree": 2, "disagree": 0}, "on_each_pair's_order": {"agree": 1, "disagree": 0}, "mean_difference": 1.21, "mean_absolute_difference_as_percent_of_the_mean_size": 78.1, "mean_absolute_difference_in_changes_between_members_as_percent_of_their_mean_size": 0.0}}}, {"quantity": "the vacuum's level beside the polarisation's negative face, over that beside its positive one, in eV", "methods_and_checks": ["Single points, in VASP unless another code is named, on r²SCAN+rVV10 structures that the learned potential PET-MAD searched, at 0 K with static nuclei. One-shot HSE06 is HSE06's energy and levels on r²SCAN+rVV10's orbitals, without self-consistency. It hasn't been checked against measurements. A search with twice the effort, from another seed, found a lower form, by over 0.02 J/m², in 0 of 40 bare films that keep their phase. The largest gain was 0.00 J/m², or 0% of their mean surface energy. The records give the forms so found, but a film with no such start may have missed as much."], "members": [{"member": "at its crystal's own lattice", "note": "Its faces have over 11 μC/cm² of uncancelled charge.", "r²SCAN+rVV10": 3.11, "r²SCAN": 3.12, "PBEsol": 2.83, "LDA": 2.83}, {"member": "with its lattice free", "note": "Its faces have over 11 μC/cm² of uncancelled charge.", "r²SCAN+rVV10": 3.29, "r²SCAN": 3.3, "PBEsol": 2.99, "LDA": 3.01}], "agreement": {"margin": 0.05, "all methods": {"on_each_member's_sign": {"agree": 2, "disagree": 0}, "on_each_pair's_order": {"agree": 1, "disagree": 0}}, "r²SCAN against r²SCAN+rVV10": {"on_each_member's_sign": {"agree": 2, "disagree": 0}, "on_each_pair's_order": {"agree": 1, "disagree": 0}, "mean_difference": 0.01, "mean_absolute_difference_as_percent_of_the_mean_size": 0.3, "mean_absolute_difference_in_changes_between_members_as_percent_of_their_mean_size": 0.0}, "PBEsol against r²SCAN+rVV10": {"on_each_member's_sign": {"agree": 2, "disagree": 0}, "on_each_pair's_order": {"agree": 1, "disagree": 0}, "mean_difference": -0.29, "mean_absolute_difference_as_percent_of_the_mean_size": 9.1, "mean_absolute_difference_in_changes_between_members_as_percent_of_their_mean_size": 11.1}, "LDA against r²SCAN+rVV10": {"on_each_member's_sign": {"agree": 2, "disagree": 0}, "on_each_pair's_order": {"agree": 1, "disagree": 0}, "mean_difference": -0.28, "mean_absolute_difference_as_percent_of_the_mean_size": 8.8, "mean_absolute_difference_in_changes_between_members_as_percent_of_their_mean_size": 0.0}}}, {"quantity": "the polar shift in the film's middle, as a percentage of the crystal's", "methods_and_checks": ["Single points, in VASP unless another code is named, on r²SCAN+rVV10 structures that the learned potential PET-MAD searched, at 0 K with static nuclei. One-shot HSE06 is HSE06's energy and levels on r²SCAN+rVV10's orbitals, without self-consistency. It hasn't been checked against measurements. A search with twice the effort, from another seed, found a lower form, by over 0.02 J/m², in 0 of 40 bare films that keep their phase. The largest gain was 0.00 J/m², or 0% of their mean surface energy. The records give the forms so found, but a film with no such start may have missed as much."], "members": [{"member": "at its crystal's own lattice", "note": "Its faces have over 11 μC/cm² of uncancelled charge.", "r²SCAN+rVV10": 75.0}, {"member": "with its lattice free", "note": "Its faces have over 11 μC/cm² of uncancelled charge.", "r²SCAN+rVV10": 77.0}]}]}